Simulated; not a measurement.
{"formula": "Ba2SrCr2O6", "space_group": "I4/mmm", "property": "relaxed structure and formation energy", "method": {"name": "r²SCAN+U (U = 1 eV on Cr)", "program": "dft", "known_error": "On oxides and halides with a U in our tests, it missed measured formation enthalpies by 0.03 eV per atom and volumes by 1% on average. Its competing phases and elements may have used any of our builds. Put on one zero, their energies agreed within 0.13 meV per atom in nine of ten, but about one magnetic run in fifty ended in another state."}, "notes": ["A learned potential took the relaxation's first steps, and DFT finished it. No distortion of lower symmetry was looked for, except any that an order of spins or orbitals brings, so the crystal may be unstable against one.", "The hull is built from a list of measured and predicted phases of these elements, in the same method. Most of those were relaxed by a learned potential and then loosely by DFT, which in a few left the potential's cell as it was.", "The energies of the metals with a U, and of O₂, F₂ and Cl₂, each have a shift that is fitted to measured formation enthalpies.", "A label such as O1 counts that element's sites, in the structure's order.", "The formation energy is relative to bcc Ba, fcc Sr (ferromagnetic in r²SCAN, unlike the real metal; the moments lower that metal by about 8 meV per Sr atom), Cr's fitted energy and O₂'s fitted energy.", "Our list of phases has no other structure of this formula, so none was compared.", "In our tests on oxides, the gap in r²SCAN with a U missed measured ones by 0.5 eV on average, and was about as often too wide as too narrow.", "r²SCAN+U can choose the wrong magnetic order, or give one to a crystal that really has none."], "caution": "Some of these results are doubtful; see the notes after them.", "structure": {"cell": {"a": 3.963, "c": 20.63}, "sites": [["Ba", "4e", 0, 0, 0.1793], ["Sr", "2a", 0, 0, 0], ["Cr", "4e", 0, 0, 0.4032], ["O", "4e", 0, 0, 0.3119], ["O", "8g", 0, 0.5, 0.0813]], "relaxed_in": "r²SCAN+U (U = 1 eV on Cr)", "before_relaxation": {"source": "a calculated one from the Open Quantum Materials Database", "space_group": "I4/mmm", "cell": {"a": 3.986, "c": 20.624}, "sites": [["Ba", "4e", 0, 0, 0.1794], ["Sr", "2a", 0, 0, 0], ["Cr", "4e", 0, 0, 0.4031], ["O", "4e", 0, 0, 0.3101], ["O", "8g", 0, 0.5, 0.0806]]}}, "values": {"formation_energy_eV_per_atom": -2.719, "energy_above_hull_meV_per_atom": 18, "band_gap_eV": 0.72, "gap_is_direct": true, "least_direct_gap_eV": 0.72, "density_g_per_cm3": 5.76, "volume_Å3_per_atom": 14.73, "magnetic_order": "antiferromagnetic", "kind_of_order_is_decided_in_this_method": false, "net_moment_μB_per_formula_unit": 0.0, "dimensions_of_bonding": 3, "is_polar": false, "nearest_neighbours_Å": {"Cr–O": 1.88, "Sr–O": 2.6, "Ba–O": 2.74}, "neighbours": {"Ba": "9 O (1 at 2.74, 4 at 2.81 and 4 at 2.83 Å)", "Sr": "8 O at 2.60 Å [SrO₈ cube]", "Cr": "5 O (1 at 1.88 and 4 at 2.01 Å) [CrO₅ square pyramid]", "O1": "1 Cr at 1.88 Å and 5 Ba (1 at 2.74 and 4 at 2.81 Å)", "O2": "2 Cr at 2.01 Å (162° apart), 2 Sr at 2.60 Å and 2 Ba at 2.83 Å"}, "shortest_distances_of_other_pairs_Å": {"Ba–Cr": 3.28, "Sr–Cr": 3.44, "Ba–Sr": 3.7, "Ba–Ba": 3.96, "Sr–Sr": 3.96, "Cr–Cr": 3.96}, "lowest_mixture_of_other_formulas": [{"formula": "Ba3Cr2O6", "space_group": "R-3c", "share_of_atoms": 0.5, "formation_energy_eV_per_atom": -2.703, "structure_is_by_analogy": true}, {"formula": "BaCr2O4", "space_group": "Pmmn", "share_of_atoms": 0.318, "formation_energy_eV_per_atom": -2.611, "structure_is_from": "the Materials Project"}, {"formula": "SrO", "space_group": "Fm-3m", "share_of_atoms": 0.182, "formation_energy_eV_per_atom": -3.05, "structure_is_from": "the Materials Project"}], "energy_above_that_mixture_meV_per_atom": 18}, "notes_on_the_results": {"notes": ["Through its 9 O, Ba shares faces with 4 Ba, 1 Sr and 4 Cr, edges with 4 Ba, and corners with 4 Ba, 4 Sr and 1 Cr. Through its 8 O, Sr shares faces with 2 Ba, edges with 4 Sr and 8 Cr, and corners with 8 Ba. Through its 5 O, Cr shares faces with 4 Ba, edges with 4 Sr, and corners with 1 Ba and 4 Cr (Cr–O–Cr 162°).", "The magnetic order is undecided, since the lowest states are too close to rank with confidence.", "The gap depends on the order: in r²SCAN+U and on the same k-points, another state, with a net moment of 6.0 μB per formula unit, has a gap that is 0.46 eV narrower.", "Occupations of the d shells' natural orbitals, out of 1 for each spin, with U = 1 eV on Cr: Cr, majority 0.99, 0.97 × 2, 0.33, 0.31 and minority 0.23, 0.22, 0.12 × 2, 0.11.", "The band gap is direct, at the zone-boundary point k = (0.5, 0.5, 0). Here k is in the reciprocal axes of the conventional cell."]}, "run_times": {"relaxation_and_ground_state": ["The learned potential PET-OMat, first guess at the structure, which DFT may not use (11 atoms): 8 s on 4 vCPUs (AMD EPYC).", "r²SCAN+U single point, 11 runs (spin-polarised): from 11 s (11 atoms, 64 k-points) to 28 s (11 atoms, 392 k-points) on 4 vCPUs (AMD EPYC), summing to 3.0 min.", "r²SCAN+U single point, 7 runs (spin-polarised): from 10 s (22 atoms, 64 k-points, light settings) to 55 s (22 atoms, 128 k-points) on 16 vCPUs (AMD EPYC), summing to 2.8 min.", "r²SCAN+U search for the lowest filling of the orbitals (11 atoms, 25 k-points, spin-polarised, light settings): 18 s on 4 vCPUs (AMD EPYC).", "r²SCAN+U relaxation, 2 runs (spin-polarised, 6 steps): 15 s (11 atoms, 100 k-points) and 23 s (22 atoms, 75 k-points) on 16 vCPUs (AMD EPYC).", "r²SCAN+U single point (11 atoms, 100 k-points, light settings): 8 s on 4 vCPUs (AMD EPYC).", "r²SCAN+U single point with band energies (11 atoms, 256 k-points, bands at 91 k-points, spin-polarised): 18 s on 16 vCPUs (AMD EPYC).", "r²SCAN+U single point with band energies, 2 runs (11 atoms, 256 k-points, spin-polarised): 25 s (bands at 23 k-points) and 35 s (bands at 29 k-points) on 4 vCPUs (AMD EPYC).", "Together these used 79 vCPU-minutes."]}}